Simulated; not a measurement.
{"formula": "Sr4Fe3RuO12", "space_group": "P4/mmm", "property": "relaxed structure and formation energy", "method": {"name": "r²SCAN+U (U = 2.5 eV on Fe)", "program": "dft", "known_error": "On oxides and halides with a U in our tests, it missed measured formation enthalpies by 0.03 eV per atom and volumes by 1% on average. Its competing phases and elements may have used any of our builds. Put on one zero, their energies agreed within 0.13 meV per atom in nine of ten, but about one magnetic run in fifty ended in another state."}, "notes": ["A learned potential took the relaxation's first steps, and DFT finished it. No distortion of lower symmetry was looked for, except any that an order of spins or orbitals brings, so the crystal may be unstable against one.", "The hull is built from a list of measured and predicted phases of these elements, in the same method. Most of those were relaxed by a learned potential and then loosely by DFT, which in a few left the potential's cell as it was.", "The energies of the metals with a U, and of O₂, F₂ and Cl₂, each have a shift that is fitted to measured formation enthalpies.", "The states at the Fermi level are averaged over about 0.1 eV.", "A label such as Fe1 counts that element's sites, in the structure's order.", "The formation energy is relative to fcc Sr (ferromagnetic in r²SCAN, unlike the real metal; the moments lower that metal by about 8 meV per Sr atom), Fe's fitted energy, hcp Ru and O₂'s fitted energy.", "Our list of phases has no other structure of this formula, so none was compared.", "The calculation leaves out spin–orbit coupling, which is strong on Ru, and can change or remove the moments, and with them the order and any gap.", "r²SCAN+U can choose the wrong magnetic order, or give one to a crystal that really has none."], "caution": "Some of these results are doubtful; see the notes after them.", "structure": {"cell": {"a": 5.499, "c": 7.768}, "sites": [["Sr", "4i", 0, 0.5, 0.2433], ["Fe", "1a", 0, 0, 0], ["Fe", "1b", 0, 0, 0.5], ["Fe", "1c", 0.5, 0.5, 0], ["Ru", "1d", 0.5, 0.5, 0.5], ["O", "2g", 0, 0, 0.2429], ["O", "2h", 0.5, 0.5, 0.2512], ["O", "4j", 0.2465, 0.2465, 0], ["O", "4k", 0.2527, 0.2527, 0.5]], "relaxed_in": "r²SCAN+U (U = 2.5 eV on Fe)", "before_relaxation": {"source": "a guess, made by putting other elements into another crystal's structure, and relaxing or resizing it with learned potentials", "space_group": "P4/mmm", "cell": {"a": 5.468, "c": 7.793}, "sites": [["Sr", "4i", 0, 0.5, 0.244], ["Fe", "1a", 0, 0, 0], ["Fe", "1b", 0, 0, 0.5], ["Fe", "1c", 0.5, 0.5, 0], ["Ru", "1d", 0.5, 0.5, 0.5], ["O", "2g", 0, 0, 0.2422], ["O", "2h", 0.5, 0.5, 0.2496], ["O", "4j", 0.2465, 0.2465, 0], ["O", "4k", 0.2504, 0.2504, 0.5]]}}, "values": {"formation_energy_eV_per_atom": -2.257, "energy_above_hull_meV_per_atom": 7, "band_gap_eV": 0.0, "states_at_fermi_level_per_eV_per_atom": 0.05, "unenhanced_sommerfeld_coefficient_mJ_per_K2_per_mol_of_atoms": 0.13, "density_g_per_cm3": 5.73, "volume_Å3_per_atom": 11.75, "magnetic_order": "ferrimagnetic", "kind_of_order_is_decided_in_this_method": true, "net_moment_μB_per_formula_unit": 10.12, "dimensions_of_bonding": 3, "is_polar": false, "nearest_neighbours_Å": {"Fe–O": 1.89, "Ru–O": 1.92, "Sr–O": 2.71}, "neighbours": {"Sr": "12 O (4 at 2.71, 4 at 2.75 and 4 at 2.78 Å) [SrO₁₂ cuboctahedron]", "Fe1": "6 O (2 at 1.89 and 4 at 1.92 Å) [FeO₆ octahedron]", "Fe2 and Fe3": "6 O at 1.95 to 2.00 Å [FeO₆ octahedron]", "Ru": "6 O (4 at 1.92 and 2 at 1.93 Å) [RuO₆ octahedron]", "O1 and O3": "2 Fe at 1.89 to 2.00 Å (180° apart) and 4 Sr at 2.71 to 2.75 Å", "O2 and O4": "1 Ru at 1.92 to 1.93 Å, 1 Fe at 1.95 to 1.97 Å (Ru–O–Fe 180°) and 4 Sr at 2.75 to 2.78 Å"}, "shortest_distances_of_other_pairs_Å": {"Sr–Fe": 3.34, "Sr–Ru": 3.4, "Sr–Sr": 3.78, "Fe–Fe": 3.88, "Fe–Ru": 3.88}, "lowest_mixture_of_other_formulas": [{"formula": "SrFeO3", "space_group": "Pm-3m", "share_of_atoms": 0.5, "formation_energy_eV_per_atom": -2.236, "structure_is_from": "the Materials Project"}, {"formula": "Sr2FeRuO6", "space_group": "I4/m", "share_of_atoms": 0.5, "formation_energy_eV_per_atom": -2.29, "structure_is_from": "our own calculations"}], "energy_above_that_mixture_meV_per_atom": 7}, "notes_on_the_results": {"notes": ["Through its 12 O, Sr shares faces with 6 Sr, 6 Fe and 2 Ru, and corners with 12 Sr. Through its 6 O, Fe1 shares faces with 8 Sr, and corners with 6 Fe (Fe–O–Fe 180°). Through its 6 O, Fe2 shares faces with 8 Sr, and corners with 2 Fe (Fe–O–Fe 180°) and 4 Ru. Through its 6 O, Fe3 shares faces with 8 Sr, and corners with 4 Fe (Fe–O–Fe 180°) and 2 Ru. Through its 6 O, Ru shares faces with 8 Sr, and corners with 6 Fe.", "The relaxed crystal is itself among the listed phases, one built by analogy with a form of Sr₄Fe₃MoO₁₂.", "The Fe ions lie on a symmetry axis and, by a rough count from the net moment, may have their d level partly filled, and no run started from a Jahn–Teller distortion that alternates from ion to ion. So r²SCAN+U could have missed a gap that needs such a distortion, or an order of the orbitals or charges.", "Occupations of the d shells' natural orbitals, out of 1 for each spin, with U = 2.5 eV on Fe: Fe1, majority 1.00 × 3, 0.83, 0.79 and minority 0.33, 0.31, 0.20 × 2, 0.18; Fe2, majority 1.00 × 2, 0.99, 0.98, 0.95 and minority 0.23, 0.22, 0.14 × 3; Fe3, majority 1.00 × 3, 0.95, 0.93 and minority 0.25, 0.24, 0.15 × 2, 0.14.", "The electrons with a U may settle in several states, and this is the lowest that a search found in this cell.", "It has no gap, as the valence and conduction bands overlap, by at least 0.26 eV.", "The crystal comes out as a metal with its U, which suits insulators: a U favours moments, and an order of charges or orbitals that would open a gap can be missed."]}, "run_times": {"relaxation_and_ground_state": ["The learned potential PET-OMat, first guess at the structure, which DFT may not use (20 atoms): 14 s on 4 vCPUs (AMD EPYC).", "r²SCAN+U single point, 19 runs (20 atoms, spin-polarised): from 12 s (36 k-points) to 23 s (150 k-points, light settings) on 4 vCPUs (AMD EPYC), summing to 5.8 min.", "r²SCAN+U single point, 17 runs (spin-polarised): from 12 s (20 atoms, 180 k-points, light settings) to 47 s (40 atoms, 90 k-points, light settings) on 16 vCPUs, summing to 8.0 min.", "r²SCAN+U search for the lowest filling of the orbitals, 2 runs (20 atoms, 18 k-points, spin-polarised, light settings): 15 to 36 s each on 4 vCPUs (AMD EPYC).", "r²SCAN+U relaxation, 4 runs (spin-polarised): from 25 s (20 atoms, 150 k-points, 5 steps) to 87 s (40 atoms, 90 k-points, 6 steps) on 16 vCPUs (AMD EPYC), summing to 2.8 min.", "r²SCAN+U single point (20 atoms, 108 k-points, light settings): 18 s on 4 vCPUs (AMD EPYC).", "r²SCAN+U single point with band energies, 4 runs (20 atoms, 392 k-points, spin-polarised): from 20 s (bands at 6 k-points) to 38 s (bands at 326 k-points) on 16 vCPUs (AMD EPYC), summing to 1.8 min.", "Together these used 3.8 vCPU-hours."]}}